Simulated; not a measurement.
{"formula": "Cs2Se3", "space_group": "Cmc2_1", "property": "dielectric response", "method": {"name": "r²SCAN perturbation theory for the field, and r²SCAN+rVV10 finite displacements for the vibrations, at 0 K", "program": "dft", "known_error": "In our tests against measurements, in r²SCAN, electronic permittivities of main-group and closed-shell compounds were typically 4% too high (65 crystals), and static ones under 20 were 4% off (85, mostly measured at room temperature)."}, "notes": ["In our tests on crystals that have gaps under 1.5 eV and no Pb or Bi, the electronic permittivity was up to 40% off.", "The indices and the reflectance, at normal incidence, hold well below the gap and above the vibrations, and the polarisability is by Clausius and Mossotti's relation. A single permittivity is a mean over directions, and the single index and the reflectance follow from the mean electronic permittivity. The principal indices are listed lowest first, and the birefringence is their spread.", "Tensors have x along a and y in the plane of a and b, and a Born tensor is that of the atom at its site's listed position, with a row for each direction of the field. An element's sites are numbered in the structure's order.", "The listed frequencies are harmonic, at Γ and transverse, with each degenerate set given once. Stability away from Γ wasn't calculated.", "The static permittivity is for a cell that keeps its shape, so it leaves out any part from a piezoelectric strain."], "caution": "Some of these results are doubtful; see the notes after them.", "values": {"static_permittivity": 7.47, "electronic_permittivity": 4.76, "ionic_permittivity": 2.71, "refractive_index": 2.18, "principal_refractive_indices": [1.921, 2.166, 2.426], "birefringence": 0.505, "reflectance_below_the_gap": 0.138, "electronic_polarisability_Å3_per_formula_unit": 24.6, "static_permittivity_tensor": [[9.73, 0, 0], [0, 5.76, 0], [0, 0, 6.92]], "electronic_permittivity_tensor": [[5.89, 0, 0], [0, 3.69, 0], [0, 0, 4.69]], "born_charges_e": [{"site": "Cs1", "mean": 1.28, "tensor": [[1.31, 0, 0], [0, 1.39, 0.07], [0, 0.03, 1.15]]}, {"site": "Cs2", "mean": 1.22, "tensor": [[0.98, 0, 0], [0, 1.46, 0.08], [0, 0.11, 1.24]]}, {"site": "Se1", "mean": 0.36, "tensor": [[1.73, 0, 0], [0, -0.66, 0.51], [0, 0.71, 0]]}, {"site": "Se2", "mean": -1.43, "tensor": [[-2.01, -0.43, -0.65], [-0.16, -1.09, -0.1], [-0.3, -0.2, -1.19]]}], "infrared_active_frequencies_cm-1": [28, 32, 49, 54, 57, 60, 61, 63, 74, 75, 83, 94, 97, 98, 105, 116, 127, 130, 240, 251, 252], "permittivity_that_each_adds": [0.15, 0.0, 0.69, 0.0, 0.1, 0.05, 0.01, 0.12, 0.48, 0.02, 0.13, 0.0, 0.51, 0.11, 0.05, 0.0, 0.04, 0.02, 0.21, 0.03, 0.01], "other_optical_frequencies_cm-1": [29, 43, 53, 80, 91, 245], "highest_polar_longitudinal_frequency_cm-1": 253}, "structure": {"cell": {"a": 7.907, "b": 11.497, "c": 8.147}, "sites": [["Cs", "4a", 0, 0.076, 0], ["Cs", "4a", 0, 0.4052, 0.2213], ["Se", "4a", 0, 0.2877, 0.6777], ["Se", "8b", 0.2375, 0.3328, 0.8463]], "relaxed_in": "r²SCAN+rVV10", "starting_structure": "a measured one from the Crystallography Open Database"}, "ground_state": {"method": "r²SCAN+rVV10", "program": "dft", "energy_above_hull_meV_per_atom": 0, "magnetic_order": "none"}, "notes_on_the_results": {"notes": ["The least direct gap is only 1.10 eV in r²SCAN+rVV10, whose gaps are usually too narrow, so the electronic permittivity and the figures that grow with it may be too large. In our tests r²SCAN's ε∞ was 7% above measurement in GaAs, but 29% in Cu₂O, whose band edge has d states.", "Of the 2.71 that the ions add to the mean permittivity, 0.69 comes from the vibration at 49 cm⁻¹ (kinetic energy 64% Se and 36% Cs), 0.51 from that at 97 cm⁻¹ (51% Se and 49% Cs) and 0.48 from that at 74 cm⁻¹ (51% Se and 49% Cs). The lowest vibration that adds 0.1 or more is at 28 cm⁻¹ (57% Cs and 43% Se), and adds 0.15. The polar vibrations' mean frequency, weighted by what each adds and taken over inverse squares, is 60 cm⁻¹.", "The lowest optical vibration's kinetic energy is 57% Cs and 43% Se, and the highest one's 100% Se.", "The remaining notes are on the crystal's structure and ground state.", "At its size, the gap in r²SCAN+rVV10 is typically 20 to 40% too narrow, by our tests, and can be under half the real one."]}, "run_times": {"this_property": ["r²SCAN+rVV10 finite-difference Γ-point phonons with their ground state (10 atoms, 60 k-points): 7 s on one H100 GPU.", "r²SCAN DFPT permittivity and Born charges with their ground state (10 atoms, 60 k-points, further k-points of its own for the field's response): 72 s on 4 vCPUs (AMD EPYC 9R45).", "Together these used 4.8 vCPU-minutes and 7 s of an H100."]}}